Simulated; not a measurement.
{"formula": "BiGaTeCl4", "space_group": "I-4", "property": "core-level shift in X-ray photoemission", "of": {"line": "Cl 2p", "reference": "BiOCl, in space group 129"}, "method": {"name": "r²SCAN without spin–orbit coupling, with a core electron taken out of one atom in a supercell of 28 atoms, and the valence electrons relaxed (ΔSCF). Our own script subtracts the reference crystal's result", "program": "VASP 6.6.1, with our DFT code and pydefect 0.10.1 for a charged supercell's images", "known_error": "Our only tests on halogens were five lines of Cl, Br and I in semiconductors without moments, whose shifts lay from 0.3 eV below rough measured ones to 1.7 above them."}, "notes": ["The hole leaves the supercell charged. The screening part includes a correction of +0.52 eV for its periodic images, with the electrons' permittivity of 4.1 to 4.2 that our DFT code gives in r²SCAN.", "Counted from the valence band's top, as the known error's measurements of such crystals are too, a shift tells as much of that top as of the atom's charge. Counted from the Fermi level, as most spectra are, the line would lie higher by up to that top's real distance from the conduction band. The top is r²SCAN's, whose error differs between kinds of state, so a small shift between two crystals with unlike tops may be the functional's.", "The reference is counted from its valence band's top, so the shift is higher than it would be from its Fermi level, by up to its gap. The reference's hole is corrected for its periodic images, and that is subtracted with it.", "The sites of Cl are numbered as the structure lists them, and a value without a site is the mean over its atoms.", "A positive shift is a higher binding energy than the reference's. The initial-state part is from the level's depth in the ground state, and the screening part is positive where the hole is screened less well than in the reference. Satellites, vibrations and surfaces are left out.", "The level's depth is from the crystal's own cell, and the screening part from two runs of the supercell with the same settings, with the hole and without. There the hole's atom is a species of its own, and the others may have softer PAW files.", "The reference was calculated at its measured structure.", "The remaining notes are on the crystal's structure and ground state.", "Without spin–orbit coupling, the gap in r²SCAN+rVV10 of a compound of Pb, Bi or Po can be far wider than the real one, as it is in PbTe and Bi₂Te₃.", "With spin–orbit coupling a gap in r²SCAN+rVV10 is usually too narrow, so it needn't be nearer the real one than the gap without."], "caution": "The crystal's structure or ground state is in some doubt; see the notes after the results.", "structure": {"cell": {"a": 12.229, "c": 11.464}, "sites": [["Bi", "8g", 0.0579, 0.165, 0.1243], ["Ga", "8g", 0.0722, 0.3007, 0.4581], ["Te", "8g", 0.0553, 0.1582, 0.8611], ["Cl", "8g", 0.0483, 0.1348, 0.3869], ["Cl", "8g", 0.0805, 0.6307, 0.5168], ["Cl", "8g", 0.1111, 0.6488, 0.1877], ["Cl", "8g", 0.1862, 0.2949, 0.6054]], "relaxed_in": "r²SCAN+rVV10", "starting_structure": "a guess, made by putting other elements into another crystal's structure, and relaxing or resizing it with learned potentials"}, "values": {"binding_energy_from_the_valence_band_top_eV": 196.88, "binding_energy_shift_eV": 1.38, "initial_state_part_eV": 0.95, "screening_part_eV": 0.44, "binding_energy_from_the_valence_band_top_by_site_eV": {"Cl1": 196.91, "Cl2": 196.76, "Cl3": 196.94, "Cl4": 196.92}, "binding_energy_shift_by_site_eV": {"Cl1": 1.41, "Cl2": 1.26, "Cl3": 1.44, "Cl4": 1.42}, "initial_state_part_by_site_eV": {"Cl1": 1.06, "Cl2": 0.67, "Cl3": 1.07, "Cl4": 0.98}, "screening_part_by_site_eV": {"Cl1": 0.35, "Cl2": 0.58, "Cl3": 0.37, "Cl4": 0.44}, "counted_from": "the valence band's top", "reference_counted_from": "the valence band's top"}, "ground_state": {"method": "r²SCAN+rVV10", "program": "our DFT code", "energy_above_hull_meV_per_atom": 0, "magnetic_order": "none"}, "notes_on_the_results": {"notes": ["The binding energy is that of Cl 2p3/2, on a scale that puts BiOCl at 195.5 eV, which we worked out from the spectra of Bhachu et al., 2016. That value is good only to about half an eV.", "The remaining notes are on the crystal's structure and ground state.", "The ground state's band edges weren't searched for again with spin–orbit coupling, so its gap with that may be too wide."]}, "run_times": {"this_property": ["Our DFT code, r²SCAN DFPT permittivity and Born charges with their ground state (28 atoms, 3×3×3 k-mesh, further k-points of its own for the field's response): 85 s on 16 vCPUs (Intel Xeon).", "pydefect, image-charge correction, 2 runs: 2 s each on 4 vCPUs (AMD EPYC).", "Our DFT code, r²SCAN DFPT permittivity and Born charges with their ground state (6 atoms, 72 k-points, further k-points of its own for the field's response): 10 s on 4 vCPUs (AMD EPYC).", "Its runs, timed or not, include those on its reference."]}}